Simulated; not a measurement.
{"formula": "Ti4Pt2Ga5", "space_group": "P2/m", "property": "plasma frequency and Fermi velocity", "method": {"name": "r²SCAN", "program": "The DFT code and BoltzTraP2 26.3.1", "known_error": "In our tests on 28 metals, its plasma frequencies missed the measured ones by 13% in the median and were mostly too high, most of all in the magnets Fe and FeSn, at 1.7 and 2.6 times the measured."}, "notes": ["BoltzTraP2 interpolated the bands from 1229 irreducible k-points. The sums over the Fermi surface are at 300 K, without spin–orbit coupling. The plasma frequency is Drude's, unscreened. All electrons are taken to have one mean free path λ, which isn't calculated. Correlations that make electrons heavier are left out.", "These are the figures of the magnetic order that is given, and can change much with that order.", "The remaining notes are on the crystal's structure and ground state.", "r²SCAN can give a metal moments that are too large, or that the real one lacks, and can choose the wrong order."], "structure": {"cell": {"a": 6.792, "b": 2.849, "c": 9.006, "beta": 94.41}, "sites": [["Ti", "2m", 0.2264, 0, 0.5553], ["Ti", "2m", 0.3295, 0, 0.1092], ["Pt", "2n", 0.4342, 0.5, 0.3547], ["Ga", "1b", 0, 0.5, 0], ["Ga", "2n", 0.0549, 0.5, 0.3022], ["Ga", "2n", 0.3125, 0.5, 0.8422]], "relaxed_in": "r²SCAN", "starting_structure": "a calculated one from the Alexandria database"}, "values": {"plasma_frequency_eV": 2.13, "rms_fermi_velocity_1e5_m_per_s": 2.87, "resistivity_times_mean_free_path_1e-16_ohm_m2": 35.1, "lowest_plasma_frequency_eV": 1.81, "highest_plasma_frequency_eV": 2.31, "resistivity_times_mean_free_path_along_best_axis_1e-16_ohm_m2": 30.7, "resistivity_times_mean_free_path_along_worst_axis_1e-16_ohm_m2": 44.7}, "ground_state": {"method": "r²SCAN", "program": "dft", "energy_above_hull_meV_per_atom": 68, "magnetic_order": "antiferromagnetic"}, "notes_on_the_results": {"notes": ["The plasma frequency is 2.31 eV at 4° from [10−1], 2.24 along b and 1.81 at 12° from [101], with a root mean square of 2.13. On their own k-mesh, these sums have 0.33 states per eV and atom at the Fermi level.", "The resistivity times λ is 30.7 × 10⁻¹⁶ Ω m² at 6° from [10−1], 32.6 along b and 44.7 at 10° from [101], with a harmonic mean of 35.1."]}, "run_times": {"this_property": ["r²SCAN single point with band energies, 9 runs (22 atoms, 270 k-points, spin-polarised): from 44 s (bands at 70 k-points) to 2.7 min (bands at 320 k-points) on 16 vCPUs (AMD EPYC), summing to 19 min.", "BoltzTraP2, band interpolation and Boltzmann transport, 4 runs (22 atoms, 20 bands): from 4 s (70 irreducible k-points) to 12 s (1,229 irreducible k-points) on 4 vCPUs (AMD EPYC), summing to 26 s.", "Together these used 5.1 vCPU-hours."]}}